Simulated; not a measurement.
{"formula": "Co3Al2Si3O12", "space_group": "Ia-3d", "property": "relaxed structure and ground state", "method": {"name": "PBE+D3", "program": "dft", "in_general": "The crystal is relaxed with density functional theory in a plane-wave PAW code, using PBE+D3, with spin. That is PBE, a GGA functional, with the D3(BJ) correction for dispersion forces. DFT starts from a learned potential's guess (PET-MAD or PET-OMat) where that lies near the starting structure, and from the starting structure too where the guess goes far. A few collinear magnetic orders are tried wherever a moment survives, and the relaxation keeps the starting symmetry unless such an order lowers it. All this is at 0 K, for perfectly ordered crystals, without zero-point energy, spin–orbit coupling or a Hubbard U."}, "caution": "Some of these results are doubtful; see the notes after them.", "structure": {"cell": {"a": 11.473}, "sites": [["Co", "24c", 0.125, 0, 0.25], ["Al", "16a", 0, 0, 0], ["Si", "24d", 0.375, 0, 0.25], ["O", "96h", 0.0336, 0.0525, 0.6527]], "relaxed_in": "PBE+D3", "starting_structure": "a measured one from the Crystallography Open Database", "before_relaxation": {"space_group": "Ia-3d", "cell": {"a": 11.46}, "sites": [["Co", "24c", 0.125, 0, 0.25], ["Al", "16a", 0, 0, 0], ["Si", "24d", 0.375, 0, 0.25], ["O", "96h", 0.0336, 0.0512, 0.6529]]}}, "values": {"volume_Å3_per_atom": 9.44, "density_g_per_cm3": 4.46, "formation_energy_eV_per_atom": -2.197, "band_gap_eV": 1.1, "least_direct_gap_eV": 1.1, "magnetic_order": "antiferromagnetic", "net_spin_moment_μB_per_formula_unit": 0.0, "largest_atomic_spin_moment_μB": 2.55}, "measured": ["Measured at an unlisted temperature: a = 11.460 Å (Ross et al., American Mineralogist 81, 61, 1996; COD 9001715). The relaxed volume is 0.3% larger. In the measured cell, the relaxed fractional coordinates put every atom within 0.02 Å of its measured place."], "notes_on_the_results": {"notes": ["Relaxed Co₃Al₂Si₃O₁₂: space group Ia-3d, 80 atoms in the primitive cell, 9.44 Å³ per atom, 4.46 g/cm³", "Neighbours: Co has 8 O (4 at 2.22 and 4 at 2.32 Å). Al has 6 O at 1.89 Å [AlO₆ octahedron]. Si has 4 O at 1.65 Å [SiO₄ tetrahedron, angles 101 to 114°]. O has 1 Si at 1.65 Å, 1 Al at 1.89 Å (Si–O–Al 130°) and 2 Co at 2.22 and 2.32 Å. The shortest Co–Si distance is 2.87 Å, Co–Al 3.21 Å, Al–Si 3.21 Å, Co–Co 3.51 Å and Si–Si 3.51 Å.", "Formation energy: −2.197 eV per atom, from ferromagnetic hcp Co (space group P6_3/mmc), fcc Al (space group Fm-3m), Si (space group Fd-3m) and O₂ molecules.", "D3's coefficients for Co aren't steady in this crystal. As its lengths go from 85% to 102%, their change moves D3's energy by 18.7 meV per atom, by the program s-dftd3. In our tests of HSE06+D3, crystals in which it moved by over 8 meV per atom typically came out 2% larger in volume than in r²SCAN+rVV10, and others 3% smaller. So this cell and its energy may be false.", "Magnetism: antiferromagnetic, with no net moment. Spins are parallel out to 3.51 Å, and opposed in all of the Co–Co pairs at 5.37 Å and in all at 5.74 Å. The moments within atomic spheres, whose radii are about 0.4 of each atom's shortest bond and so grow with it, are Co ±2.55, O ±0.06 μB.", "This is the lowest state found from 22 collinear starts. On the structure relaxed from parallel spins, rougher runs with fewer k-points give the states these energies in meV per Co, by the share of Co–Co pairs that are opposed: this order (none at 3.51 Å, all at 5.37 Å and half at 6.41 Å), −4.9; half at 3.51 Å, half at 5.37 Å and all at 6.41 Å, −0.9; 1/3 at 3.51 Å, 2/3 at 5.37 Å and half at 6.41 Å, −0.8; 1/4 at 3.51 Å, half at 5.37 Å and half at 6.41 Å, −0.7; parallel, 0. With the full k-points, and relaxed only where that promised a gain, this state lies 5.0 meV per Co below parallel spins. Relaxing this order promised next to no gain, so its structure is the one to which the parallel start relaxed. The list leaves out further states, from +0.4 up.", "Band gap (PBE+D3): 1.10 eV, direct, at H."], "on_the_method": {"caveats": ["D3's coefficients for Co aren't steady in this crystal. As its lengths go from 85% to 102%, their change moves D3's energy by 18.7 meV per atom, by the program s-dftd3. In our tests of HSE06+D3, crystals in which it moved by over 8 meV per atom typically came out 2% larger in volume than in r²SCAN+rVV10, and others 3% smaller. So this cell and its energy may be false.", "D3's coefficients change steeply with this crystal's size, which may have given it a false cell, energy, modulus or magnetic order."]}}, "run_times": {"this_calculation": ["The learned potential PET-OMat, first guess at the structure, which DFT may not use (80 atoms): 12 s on 4 vCPUs (Intel Xeon).", "PBE+D3 single point, 10 runs (spin-polarised): from 11 s (80 atoms, 3×3×3 k-mesh) to 54 s (80 atoms, 4×4×4 k-mesh) on 16 vCPUs, summing to 3.3 min.", "PBE+D3 single point, 15 runs (80 atoms, 2×2×2 k-mesh, light settings): from 22 s to 44 s (spin-polarised) on 4 vCPUs (Intel Xeon), summing to 9.2 min.", "PBE+D3 relaxation (80 atoms, 3×3×3 k-mesh, spin-polarised, 6 steps): 25 s on 16 vCPUs (AMD EPYC).", "PBE+D3 single point with band energies, 3 runs (80 atoms, 4×4×4 k-mesh, spin-polarised): from 43 s (bands at 11 k-points) to 3.0 min (bands at 22 k-points) on 16 vCPUs, summing to 4.8 min.", "s-dftd3, D3 dispersion energies at several volumes (80 atoms): 2 s on 4 vCPUs (AMD EPYC).", "Together these used 2.9 vCPU-hours."]}}